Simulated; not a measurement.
{"step": "MoO2(acac)2* → MoO(acac)2* + O*", "covered_by": "NH*, 8 in the cell, or 4.6 a nm²", "abbreviations": {"acac": "acetylacetonate, C5H7O2"}, "face": "Mo(110)", "about": "Part of a network of reactions for the thermal atomic layer deposition of Mo on itself. The slab was cut from the crystal at rev-vdW-DF2's lattice (a = 3.149 Å), and is 6.7 Å thick, with its lowest 50% of atoms held. In rev-vdW-DF2's tests of this slab with Cl, CO and an adatom, a finer k-mesh than the energies' moved an energy of adsorption by up to 0.03 eV (1.5%), a wider cell (where the site was the same) by 0.02 eV (0.8%), and more held layers by 0.02 eV (0.9%), where the percentages are of those energies' mean size. ", "method": "Plane-wave PAW DFT in our DFT code. rev-vdW-DF2 made the structures and vibrations, from starts that learned potentials proposed, and r²SCAN+rVV10, optB88-vdW and RPBE are single points on those structures. optB88-vdW is close kin to rev-vdW-DF2, so their agreement shows little. RPBE has no dispersion, so it binds large fragments too weakly, to the slab and to each other. A star marks what is adsorbed. Energies are electronic, with no zero-point energy unless they say so. PET-MAD ran with D3 dispersion. The slab is Mo100, with its lowest 50 atoms held, in a cell of 1.75 nm² by 27.5 Å, with a dipole correction. Its k-mesh is 2×2 shifted for structures and 3×3 for energies, which are extrapolated from a Gaussian smearing of 0.2 eV. Each energy had a search for lower electronic states. rev-vdW-DF2's also tested for a magnet, and the other methods have spin only where it found one. In a bond or a structure the slab's atoms are marked (s) and the layer's (l), and z is from the slab's highest atom under the layer alone. Atoms count as bonded within 1.22 times the sum of their covalent radii plus 0.1 Å, and hollows of different stacking aren't told apart. Wavenumbers are with the slab held still, so by the reduced mass the stretch of a bond to one of its atoms is too low, by up to about half where that atom is much the lighter. The layer is held still too, so the stretch of a heavy atom's bond to one of its light atoms can be several times too low. The layer's copies are spectators, and whatever the equation names is added to them. Every structure has that same count, which stay whole on the slab but are arranged anew, and its energy is taken against the layer alone, as its own search arranged it, which needn't be the lowest way. What is added can squeeze the spectators into the rest of a small cell, which can cost more than on a wide face at this coverage. Only a metal atom that is added, bare or in a complex, may bond to spectators, and not if one of its ligands is their like. Any other bond to one counts as another species, and so as another step. Whether such a layer would form, or last at a process's temperature, isn't tested here. Each reactant and product is at its lowest found, in a cell of its own with the whole layer. But MoO2(acac)2* was sought by landing the free molecule, so a lower form may lie behind a barrier. A path may pass through such a form, and the values still count from the given one.", "the_layer_alone_in_rev-vdW-DF2": {"copies_by_their_bonds": {"N to 3 Mo": 6, "N to 4 Mo": 2}}, "search": "The learned potential PET-MAD began 18 scans and 40 guesses with the bonds half made, tried tops in 112 further arrangements of the spectators, and refined the lowest. DFT tried 3 of its lowest paths, and a lower one may exist. Moves between sites, of the spectators too, are taken to be faster than the step.", "known_errors": ["Against 15 barriers of small molecules on Ru, Rh, Ir and NiAl, derived from measurements (three are those of functionals that match molecular beams, one of them RPBE), the mean absolute error was 0.41 eV (46% of the mean size) in rev-vdW-DF2, 0.50 (55%) in r²SCAN+rVV10, 0.35 (39%) in optB88-vdW and 0.16 (18%) in RPBE. On average rev-vdW-DF2 put the 7 from the gas 0.56 eV (77%) too low, the 5 splittings on the surface 0.29 eV (31%) too low and the 3 recombinations 0.28 eV (22%) too high. In rev-vdW-DF2, 29 differences between them of over 0.2 eV (0.87 on average) were 58% off, and 86% had the right sign. So rev-vdW-DF2 missed our pass mark (0.2 eV and 25%, with differences under 50% off and 85% right in sign). RPBE met it. Trends between faces are barely tested. No measured case had a halogen, a precursor or a large ligand, or was on Mo or a silicide.", "In all 26 whole reactions that were checked against tabulated enthalpies (of metal halides, carbonyls and RuO₄), all four methods put the way from the gaseous precursor to the film too far uphill, by a mean 1.6 to 1.9 eV a molecule (47% to 57% of the mean size). Their spread doesn't show this error, and how it's shared among the steps is unknown.", "That check is of clean faces. Among spectators only two values were checked, water's binding among O on Ru and CO's barrier to burning among O on Rh (with 0.44 of a layer, against the measured 0.5), and the mean absolute error was 0.18 eV (20% of the mean size) in rev-vdW-DF2, 0.33 (37%) in r²SCAN+rVV10, 0.18 (21%) in optB88-vdW and 0.27 (30%) in RPBE. These are too few for a pass.", "A lower arrangement may exist. A fragment that is no step's reactant has seldom had such a start.", "Of 161 random states and tops on covered faces, a search twice as long from another seed found one lower by over 0.1 eV for 29 (18%), by 1.12 eV at most, and only a higher one for 25. It found one for 1 of the 2 that had none.", "In 14 random cases with no spin in the narrower cells, VASP's r²SCAN+rVV10 gave the saddles' heights over their two ends within 0.008 eV of this program's on average (1.0% of their mean size), and 0.04 eV at worst."], "outcome": "The top is a saddle that was converged on DFT's forces, with a negative curvature along its mode. DFT relaxations from its two sides gave the structures before and after it. Those could stop at 0.05 eV/Å, so either may be a shelf and no true minimum.", "top_above_the_reactants_eV": {"covered": {"rev-vdW-DF2": 0.57, "r²SCAN+rVV10": 0.69, "optB88-vdW": 0.54, "RPBE": 0.53, "range": "0.16 eV, 27% of their mean size (0.15 eV without RPBE)"}}, "top_above_the_free_molecule_eV": {"covered": {"rev-vdW-DF2": -4.92, "r²SCAN+rVV10": -5.46, "optB88-vdW": -4.96, "RPBE": -1.4, "range": "4.06 eV, 97% of their mean size (0.54 eV without RPBE)", "signs": "agree"}, "clean": {"rev-vdW-DF2": -5.81, "r²SCAN+rVV10": -6.43, "optB88-vdW": -5.75, "RPBE": -2.28}}, "rise_of_the_top_from_the_clean_face_eV": {"rev-vdW-DF2": 0.89, "r²SCAN+rVV10": 0.97, "optB88-vdW": 0.8, "RPBE": 0.88, "range": "0.17 eV, 19% of their mean size (0.17 eV without RPBE)", "signs": "agree"}, "entrance": "PET-MAD pressed the molecule through the layer onto the slab and lifted it off in several ways, and DFT relaxed only the highest point of the lowest one or two, with the height of its centre held and springs that keep its bonds from stretching far, which can raise it. A point whose layer then moved by over 0.8 Å is passed over, so the easiest way in may be lower. It lay 3.3 Å from the slab, and at -0.74 eV against the free molecule in rev-vdW-DF2. So no clear barrier over the gas was seen, but the potential may hide one further in. The layer moved by up to 0.4 Å in that relaxation, so a point further in may lie higher.", "rates": {"about": "By transition-state theory, at kT/h over the highest in free energy of the top and the two sides, with no tunnelling, diffusion or count of equivalent paths. Where two fragments meet, a constant is per site, and is to be multiplied by both coverages. The adsorbate's atoms vibrate harmonically on a rigid slab, with imaginary modes and those under 50 cm⁻¹ raised to that, which understates the entropy of what is loosely bound. They leave out the layer's own vibrations and the entropy of its arrangements. The products apart have no energy here, so no rise to them is counted.", "°C": [200, 300, 400], "forward": {"rev-vdW-DF2_zero_point_change_to_the_top_eV": -0.02, "rev-vdW-DF2_prefactor_over_the_top_at_300_°C_per_s": "1.5e+13", "log10_rate_constant_per_s": {"rev-vdW-DF2": [7.2, 8.3, 9.1], "r²SCAN+rVV10": [6.0, 7.3, 8.2], "optB88-vdW": [7.6, 8.6, 9.3], "RPBE": [7.7, 8.7, 9.4], "range": [1.7, 1.4, 1.2], "range_without_RPBE": [1.6, 1.3, 1.1]}}, "from_the_gas": {"about": "Of an ideal gas that is trapped at every collision, and then either leaves or takes this step, on 15 sites a nm². It assumes a free way to where the path begins, which may be a ready hole in the layer, so the real chance may be orders of magnitude lower.", "collisions_per_site_and_s_at_10_Pa": [4500.0, 4100.0, 3700.0], "log10_chance_per_collision_if_the_way_in_is_free": {"rev-vdW-DF2": [0.0, 0.0, 0.0], "r²SCAN+rVV10": [0.0, 0.0, 0.0], "optB88-vdW": [0.0, 0.0, 0.0], "RPBE": [0.0, 0.0, 0.0], "range": [0.0, 0.0, 0.0], "range_without_RPBE": [0.0, 0.0, 0.0]}}}, "in_rev-vdW-DF2": {"apart": {"MoO2(acac)2*": "Mo to 4 Mo; C to 2 Mo (×2); O to 1 Mo; O to 3 Mo (×2)"}, "along_the_path": {"before": {"eV_against_the_top_on_the_structures_mesh": -0.26, "parting_Mo1–O30_Å": 2.24, "bonded": "Mo to 4 Mo; C to 1 Mo (×2); O to 1 Mo; O to 3 Mo (×2)"}, "top": {"eV_against_the_top_on_the_structures_mesh": 0.0, "parting_Mo1–O30_Å": 3.02, "bonded": "Mo to 4 Mo; C to 1 Mo (×2); O to 1 Mo; O to 3 Mo (×2)"}, "after": {"eV_against_the_top_on_the_structures_mesh": -0.5, "parting_Mo1–O30_Å": 3.6, "bonded": "Mo to 4 Mo; C to 1 Mo (×2); O to 1 Mo; O to 3 Mo (×2)"}}, "at_the_top": {"bonds_to_the_slab_Å": {"Mo1–Mo(s)": [2.68, 2.76, 3.04, 3.41], "C8–Mo(s)": [2.5], "C10–Mo(s)": [2.22], "O15–Mo(s)": [2.06], "O30–Mo(s)": [2.0, 2.01, 2.4], "O31–Mo(s)": [2.07, 2.07, 2.15]}, "own_bonds_Å": {"C2–C6": 1.51, "Mo1–O7": 2.04, "C6–O7": 1.29, "C6–C8": 1.42, "C8–C10": 1.5, "C10–C11": 1.52, "Mo1–O15": 2.08, "C10–O15": 1.42, "C16–C20": 1.5, "Mo1–O21": 2.04, "C20–O21": 1.29, "C20–C22": 1.4, "C22–C24": 1.4, "C24–C25": 1.5, "Mo1–O29": 2.06, "C24–O29": 1.29, "Mo1–O31": 2.06}, "bader_charge_e": -2.62, "bader_charges_e": {"Mo1": 1.59, "C2": 0.03, "C6": 0.7, "O7": -1.12, "C8": -0.21, "C10": 0.24, "C11": 0.03, "O15": -1.07, "C16": 0.02, "C20": 0.71, "O21": -1.13, "C22": -0.03, "C24": 0.73, "C25": 0.01, "O29": -1.12, "O30": -1.09, "O31": -1.08}, "work_function_eV": {"the_layer_alone": 3.69, "with_it": 3.28}, "wavenumbers_cm-1": "175i 40 52 55 57 74 107 115 131 137 142 149 165 174 183 193 200 208 235 239 253 261 264 290 297 379 400 419 422 425 431 444 471 497 503 514 522 531 569 578 632 649 663 753 769 808 899 932 932 950 992 997 998 1004 1010 1014 1019 1040 1131 1168 1183 1272 1333 1337 1341 1343 1347 1367 1380 1400 1407 1414 1421 1421 1425 1430 1437 1488 1517 2883 2890 2906 2939 2941 2980 2988 2997 3008 3033 3038 3040 3045 3106", "to_the_nearest_spectators_Å": ["H3–H(l) 2.07", "H14–H(l) 2.24", "H5–H(l) 2.43"], "structure_Å": "Mo1 0.00 0.00 2.17; C2 3.77 -1.37 3.86; H3 4.81 -1.03 3.86; H4 3.39 -1.38 4.89; H5 3.72 -2.40 3.48; C6 2.88 -0.47 3.03; O7 1.62 -0.72 3.18; C8 3.42 0.61 2.29; H9 4.47 0.80 2.53; C10 2.64 1.85 2.01; C11 2.97 2.99 2.96; H12 2.56 2.78 3.97; H13 4.06 3.13 3.03; H14 2.53 3.95 2.62; O15 1.22 1.67 1.98; C16 -2.57 2.79 4.33; H17 -1.74 3.42 4.67; H18 -3.35 2.73 5.10; H19 -3.01 3.27 3.43; C20 -2.07 1.43 3.93; O21 -0.97 1.45 3.25; C22 -2.78 0.27 4.25; H23 -3.68 0.37 4.84; C24 -2.40 -1.01 3.82; C25 -3.23 -2.21 4.14; H26 -3.67 -2.59 3.20; H27 -4.03 -1.99 4.85; H28 -2.59 -3.01 4.54; O29 -1.37 -1.25 3.08; O30 -2.82 0.19 1.11; O31 0.27 -1.82 1.24; Mo(s) 0.67 1.56 0.00; Mo(s) 1.69 -1.11 -0.09; Mo(s) -2.01 1.60 -0.07; Mo(s) -1.08 -0.96 -0.08; Mo(s) 3.47 1.56 -0.03; Mo(s) -3.77 -1.12 -0.08; Mo(s) -0.10 -3.58 0.05; H(l) 5.74 -1.93 2.25; H(l) 0.93 5.41 2.04; H(l) 4.07 -4.51 2.32"}}, "notes": ["The two faces' tops are bound in unlike ways, so their difference includes a change of path."], "doubts": ["Some of these results are doubtful; see the notes after them."], "notes_on_the_results": {"doubts": ["In rev-vdW-DF2 1 of 4 starts of MoO2(acac)2* on the clean face didn't stay as they were. The lowest of those became MoO(acac)2* + O*, 0.04 eV below the given state, which may be short-lived."]}, "run_times": ["a search for a fragment's layers with the learned potential PET-MAD (158 atoms): 1,638 s on 16 vCPUs (AMD EPYC).", "anneals by molecular dynamics, and relaxations with a learned potential, and not DFT (116 atoms): 90 s on one shared H100.", "relaxations with a learned potential, and not DFT (116 atoms): 1 s on one shared H100.", "rev-vdW-DF2 relaxation of a slab in our DFT code, 5 runs (116 atoms): 128 to 478 s each on 16 vCPUs (AMD EPYC, Intel Xeon).", "rev-vdW-DF2 single point on a slab in our DFT code, with a search for lower electronic states, 2 runs (116 atoms): 69 to 354 s each on 16 vCPUs (AMD EPYC, Intel Xeon).", "a search for a fragment's poses with the learned potential PET-MAD (131 atoms): 2,301 s on 16 vCPUs (AMD EPYC).", "a search for a step's saddles with the learned potential PET-MAD, 2 runs (131 to 147 atoms): 2,551 to 6,250 s each on 16 vCPUs (AMD EPYC, Intel Xeon).", "a search for a fragment's poses among spectators with the learned potential PET-MAD (147 atoms): 3,275 s on 16 vCPUs (Intel Xeon).", "rev-vdW-DF2 search for a saddle and its ends in our DFT code, with the learned potential PET-MAD choosing the steps (147 atoms): 2,429 s on 16 vCPUs (AMD EPYC).", "a run of our DFT code that needed more memory, 2 runs (116 to 147 atoms): 231 to 274 s each on 16 vCPUs (AMD EPYC).", "rev-vdW-DF2 single point on a slab in our DFT code, with a search for lower electronic states, 2 runs (116 to 147 atoms): 814 to 1,604 s each on 32 vCPUs (Intel Xeon).", "r²SCAN+rVV10 single point on a slab in our DFT code, with a search for lower electronic states, 2 runs (116 to 147 atoms): 370 to 597 s each on 16 vCPUs (AMD EPYC, Intel Xeon).", "optB88-vdW single point on a slab in our DFT code, with a search for lower electronic states, 2 runs (116 to 147 atoms): 120 to 196 s each on 16 vCPUs (AMD EPYC).", "RPBE single point on a slab in our DFT code, with a search for lower electronic states, 2 runs (116 to 147 atoms): 95 to 363 s each on 16 vCPUs (AMD EPYC, Intel Xeon).", "rev-vdW-DF2 force constants of an adsorbate by finite differences in our DFT code, 6 runs (147 atoms): 1,197 to 1,964 s each on 16 vCPUs (AMD EPYC, Intel Xeon)."]}